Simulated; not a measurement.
{"series": "a proton's hop in amorphous In₃GaZn₂O₈, towards the channel's middle, in a stack of amorphous HfO₂ on amorphous In₃GaZn₂O₈, by its depth at interface 2, amorphous In₃GaZn₂O₈ over amorphous HfO₂", "what_changes": "its depth, and with it the local bonds and strain, which differ from site to site", "about": "These values are gathered from the members' own records, and the series may have further members that aren't given here. A pair of members is compared in the methods that have both. The methods disagree on it if two put it in opposite orders, each by more than any stated margin, and it's otherwise too close to tell if one is within that margin. Signs are counted likewise. A percentage is null where the mean size is within the margin. Agreement between methods doesn't show that they're right.", "quantities": [{"quantity": "the barrier from the start, in eV", "methods_and_checks": ["Plane-wave PAW DFT, with waves that fade out about a cutoff of 510 eV and end at 561, the one k-point (¼, ¼, ¼) and 0.01 eV of Gaussian smearing. A learned potential proposed each route, and r²SCAN and HSE06 each relaxed its ends and its elastic band, unless a member's note says otherwise. The other hybrids are single points on HSE06's path, and the other functionals on r²SCAN's. Each member has its own lowest route, so the partner atoms can differ, as well as what the series changes. A route has a start and an end. Each is this route's own local minimum, with the reactants or the products side by side, and their lowest form can lie well under it. Against 10 measured activation energies of H₂'s reaction with dangling bonds and of the H's loss, with zero-point terms, HSE06 was 0.35 eV off on average (16% of their size). That missed our marks, but beat predicting no change between like cases. The others' mean misses were: HISS 0.36 eV (17%), r²SCAN 0.39 eV (18%). At the Si and Ge of a channel, its barriers counted from H₂ in the gas were on average 0.33 eV too low (21%), and its energies to free an H atom 0.48 eV too high (18%). Some of the measured barriers count from H₂ dissolved in the oxide, which could move that first error by 0.1 eV (6%) either way. Those are all in Si, SiGe, SiC or SiO₂, and no other material's, passivant's or step's energy was checked."], "members": [{"member": "at a depth of 0.7 Å (O62, which was bonded to three In and one Hf)", "note": "In HSE06 and r²SCAN the end lies under 0.03 eV below the top, and so is hardly a minimum.", "HSE06": 0.26, "HISS": 0.31, "r²SCAN": 0.24}, {"member": "at a depth of 1.6 Å (O231, which was bonded to two In, one Hf and one Zn)", "note": "In HSE06 the program warned that the band's barrier is doubtful. In HSE06 no point of the path is higher than its end, which stands for the top. In r²SCAN the end lies under 0.03 eV below the top, and so is hardly a minimum. In r²SCAN another route's start, with the reactants placed otherwise, lies 0.33 eV under this one's, so the barrier from there is that much higher. In r²SCAN another route's end, with the products placed otherwise, lies 0.23 eV under this one's, so the barrier from there is that much higher.", "HSE06": 0.31, "HISS": 0.33, "r²SCAN": 0.32}, {"member": "at a depth of 2.8 Å (O134, which was bonded to three In and one Zn)", "note": "In r²SCAN the program warned that an end may lie above its minimum, which would make the barrier from it too low. In r²SCAN the start lies under 0.03 eV below the top, and so is hardly a minimum. In r²SCAN another route's end, with the products placed otherwise, lies 0.33 eV under this one's, so the barrier from there is that much higher. The two paths differ in whether Zn49–O99 changes, so some of the functionals' spread may come from that.", "HSE06": 0.04, "HISS": 0.08, "r²SCAN": 0.01}, {"member": "at a depth of 3.9 Å (O93, which was bonded to four In)", "note": "In r²SCAN another route's end, with the products placed otherwise, lies 0.19 eV under this one's, so the barrier from there is that much higher.", "HSE06": 0.22, "HISS": 0.27, "r²SCAN": 0.18}, {"member": "at a depth of 6.6 Å (O253, which was bonded to one Ga, one In and one Zn)", "note": "In HSE06 and r²SCAN an atom over 5 Å away moves by over 0.4 Å between the ends, so the energies may include a change in the stack itself. The two paths differ in whether In4–O119 and In23–O196 change, so some of the functionals' spread may come from that.", "HSE06": 1.47, "HISS": 1.54, "r²SCAN": 1.48}], "agreement": {"margin": 0.05, "all methods": {"on_each_member's_sign": {"agree": 4, "disagree": 0, "too_close_to_tell": 1}, "on_each_pair's_order": {"agree": 8, "disagree": 0, "too_close_to_tell": 2}}, "HISS against HSE06": {"on_each_member's_sign": {"agree": 4, "disagree": 0, "too_close_to_tell": 1}, "on_each_pair's_order": {"agree": 8, "disagree": 0, "too_close_to_tell": 2}, "mean_difference": 0.046, "mean_absolute_difference_as_percent_of_the_mean_size": 10.0, "mean_absolute_difference_in_changes_between_members_as_percent_of_their_mean_size": 3.7}, "r²SCAN against HSE06": {"on_each_member's_sign": {"agree": 4, "disagree": 0, "too_close_to_tell": 1}, "on_each_pair's_order": {"agree": 8, "disagree": 0, "too_close_to_tell": 2}, "mean_difference": -0.014, "mean_absolute_difference_as_percent_of_the_mean_size": 4.8, "mean_absolute_difference_in_changes_between_members_as_percent_of_their_mean_size": 4.7}}}, {"quantity": "the reverse barrier, in eV", "methods_and_checks": ["Plane-wave PAW DFT, with waves that fade out about a cutoff of 510 eV and end at 561, the one k-point (¼, ¼, ¼) and 0.01 eV of Gaussian smearing. A learned potential proposed each route, and r²SCAN and HSE06 each relaxed its ends and its elastic band, unless a member's note says otherwise. The other hybrids are single points on HSE06's path, and the other functionals on r²SCAN's. Each member has its own lowest route, so the partner atoms can differ, as well as what the series changes. A route has a start and an end. Each is this route's own local minimum, with the reactants or the products side by side, and their lowest form can lie well under it. Against 10 measured activation energies of H₂'s reaction with dangling bonds and of the H's loss, with zero-point terms, HSE06 was 0.35 eV off on average (16% of their size). That missed our marks, but beat predicting no change between like cases. The others' mean misses were: HISS 0.36 eV (17%), r²SCAN 0.39 eV (18%). At the Si and Ge of a channel, its barriers counted from H₂ in the gas were on average 0.33 eV too low (21%), and its energies to free an H atom 0.48 eV too high (18%). Some of the measured barriers count from H₂ dissolved in the oxide, which could move that first error by 0.1 eV (6%) either way. Those are all in Si, SiGe, SiC or SiO₂, and no other material's, passivant's or step's energy was checked."], "members": [{"member": "at a depth of 0.7 Å (O62, which was bonded to three In and one Hf)", "note": "In HSE06 and r²SCAN the end lies under 0.03 eV below the top, and so is hardly a minimum.", "HSE06": 0.02, "HISS": 0.03, "r²SCAN": 0.02}, {"member": "at a depth of 1.6 Å (O231, which was bonded to two In, one Hf and one Zn)", "note": "In HSE06 the program warned that the band's barrier is doubtful. In HSE06 no point of the path is higher than its end, which stands for the top. In r²SCAN the end lies under 0.03 eV below the top, and so is hardly a minimum. In r²SCAN another route's start, with the reactants placed otherwise, lies 0.33 eV under this one's, so the barrier from there is that much higher. In r²SCAN another route's end, with the products placed otherwise, lies 0.23 eV under this one's, so the barrier from there is that much higher.", "HSE06": 0.0, "HISS": 0.0, "r²SCAN": 0.0}, {"member": "at a depth of 2.8 Å (O134, which was bonded to three In and one Zn)", "note": "In r²SCAN the program warned that an end may lie above its minimum, which would make the barrier from it too low. In r²SCAN the start lies under 0.03 eV below the top, and so is hardly a minimum. In r²SCAN another route's end, with the products placed otherwise, lies 0.33 eV under this one's, so the barrier from there is that much higher. The two paths differ in whether Zn49–O99 changes, so some of the functionals' spread may come from that.", "HSE06": 0.44, "HISS": 0.47, "r²SCAN": 0.44}, {"member": "at a depth of 3.9 Å (O93, which was bonded to four In)", "note": "In r²SCAN another route's end, with the products placed otherwise, lies 0.19 eV under this one's, so the barrier from there is that much higher.", "HSE06": 1.09, "HISS": 1.17, "r²SCAN": 1.07}, {"member": "at a depth of 6.6 Å (O253, which was bonded to one Ga, one In and one Zn)", "note": "In HSE06 and r²SCAN an atom over 5 Å away moves by over 0.4 Å between the ends, so the energies may include a change in the stack itself. The two paths differ in whether In4–O119 and In23–O196 change, so some of the functionals' spread may come from that.", "HSE06": 1.51, "HISS": 1.63, "r²SCAN": 1.48}], "agreement": {"margin": 0.05, "all methods": {"on_each_member's_sign": {"agree": 3, "disagree": 0, "too_close_to_tell": 2}, "on_each_pair's_order": {"agree": 9, "disagree": 0, "too_close_to_tell": 1}}, "HISS against HSE06": {"on_each_member's_sign": {"agree": 3, "disagree": 0, "too_close_to_tell": 2}, "on_each_pair's_order": {"agree": 9, "disagree": 0, "too_close_to_tell": 1}, "mean_difference": 0.048, "mean_absolute_difference_as_percent_of_the_mean_size": 7.8, "mean_absolute_difference_in_changes_between_members_as_percent_of_their_mean_size": 7.6}, "r²SCAN against HSE06": {"on_each_member's_sign": {"agree": 3, "disagree": 0, "too_close_to_tell": 2}, "on_each_pair's_order": {"agree": 9, "disagree": 0, "too_close_to_tell": 1}, "mean_difference": -0.01, "mean_absolute_difference_as_percent_of_the_mean_size": 1.6, "mean_absolute_difference_in_changes_between_members_as_percent_of_their_mean_size": 2.0}}}, {"quantity": "the reaction energy, in eV", "methods_and_checks": ["Plane-wave PAW DFT, with waves that fade out about a cutoff of 510 eV and end at 561, the one k-point (¼, ¼, ¼) and 0.01 eV of Gaussian smearing. A learned potential proposed each route, and r²SCAN and HSE06 each relaxed its ends and its elastic band, unless a member's note says otherwise. The other hybrids are single points on HSE06's path, and the other functionals on r²SCAN's. Each member has its own lowest route, so the partner atoms can differ, as well as what the series changes. A route has a start and an end. Each is this route's own local minimum, with the reactants or the products side by side, and their lowest form can lie well under it. Against 10 measured activation energies of H₂'s reaction with dangling bonds and of the H's loss, with zero-point terms, HSE06 was 0.35 eV off on average (16% of their size). That missed our marks, but beat predicting no change between like cases. The others' mean misses were: HISS 0.36 eV (17%), r²SCAN 0.39 eV (18%). At the Si and Ge of a channel, its barriers counted from H₂ in the gas were on average 0.33 eV too low (21%), and its energies to free an H atom 0.48 eV too high (18%). Some of the measured barriers count from H₂ dissolved in the oxide, which could move that first error by 0.1 eV (6%) either way. Those are all in Si, SiGe, SiC or SiO₂, and no other material's, passivant's or step's energy was checked."], "members": [{"member": "at a depth of 0.7 Å (O62, which was bonded to three In and one Hf)", "note": "In HSE06 and r²SCAN the end lies under 0.03 eV below the top, and so is hardly a minimum.", "HSE06": 0.24, "HISS": 0.28, "r²SCAN": 0.22}, {"member": "at a depth of 1.6 Å (O231, which was bonded to two In, one Hf and one Zn)", "note": "In HSE06 the program warned that the band's barrier is doubtful. In HSE06 no point of the path is higher than its end, which stands for the top. In r²SCAN the end lies under 0.03 eV below the top, and so is hardly a minimum. In r²SCAN another route's start, with the reactants placed otherwise, lies 0.33 eV under this one's, so the barrier from there is that much higher. In r²SCAN another route's end, with the products placed otherwise, lies 0.23 eV under this one's, so the barrier from there is that much higher.", "HSE06": 0.31, "HISS": 0.33, "r²SCAN": 0.32}, {"member": "at a depth of 2.8 Å (O134, which was bonded to three In and one Zn)", "note": "In r²SCAN the program warned that an end may lie above its minimum, which would make the barrier from it too low. In r²SCAN the start lies under 0.03 eV below the top, and so is hardly a minimum. In r²SCAN another route's end, with the products placed otherwise, lies 0.33 eV under this one's, so the barrier from there is that much higher. The two paths differ in whether Zn49–O99 changes, so some of the functionals' spread may come from that.", "HSE06": -0.4, "HISS": -0.4, "r²SCAN": -0.43}, {"member": "at a depth of 3.9 Å (O93, which was bonded to four In)", "note": "In r²SCAN another route's end, with the products placed otherwise, lies 0.19 eV under this one's, so the barrier from there is that much higher.", "HSE06": -0.87, "HISS": -0.89, "r²SCAN": -0.89}, {"member": "at a depth of 6.6 Å (O253, which was bonded to one Ga, one In and one Zn)", "note": "In HSE06 and r²SCAN an atom over 5 Å away moves by over 0.4 Å between the ends, so the energies may include a change in the stack itself. The two paths differ in whether In4–O119 and In23–O196 change, so some of the functionals' spread may come from that.", "HSE06": -0.04, "HISS": -0.09, "r²SCAN": 0.0}], "agreement": {"margin": 0.05, "all methods": {"on_each_member's_sign": {"agree": 4, "disagree": 0, "too_close_to_tell": 1}, "on_each_pair's_order": {"agree": 9, "disagree": 0, "too_close_to_tell": 1}}, "HISS against HSE06": {"on_each_member's_sign": {"agree": 4, "disagree": 0, "too_close_to_tell": 1}, "on_each_pair's_order": {"agree": 9, "disagree": 0, "too_close_to_tell": 1}, "mean_difference": -0.002, "mean_absolute_difference_as_percent_of_the_mean_size": 7.0, "mean_absolute_difference_in_changes_between_members_as_percent_of_their_mean_size": 7.3}, "r²SCAN against HSE06": {"on_each_member's_sign": {"agree": 4, "disagree": 0, "too_close_to_tell": 1}, "on_each_pair's_order": {"agree": 10, "disagree": 0}, "mean_difference": -0.004, "mean_absolute_difference_as_percent_of_the_mean_size": 6.5, "mean_absolute_difference_in_changes_between_members_as_percent_of_their_mean_size": 5.7}}}]}